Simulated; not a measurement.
{"formula": "K2PdSe10", "space_group": "Pbam", "property": "a calculation that gave no result", "of": "relaxed structure and ground state", "method": {"name": "HSE06", "program": "VASP 6.6.1", "in_general": "The crystal is relaxed with density functional theory in VASP, a plane-wave PAW code, using HSE06, a hybrid functional with a quarter of exact exchange at short range, with spin. DFT starts from a learned potential's guess (PET-MAD or PET-OMat) where that lies near the starting structure, and from the starting structure too where the guess goes far. A few collinear magnetic orders are tried wherever a moment survives, and the relaxation keeps the starting symmetry unless such an order lowers it. All this is at 0 K, for perfectly ordered crystals, without zero-point energy, spin–orbit coupling, a Hubbard U or long-range dispersion forces. VASP gives the energies, forces and stresses, and our own optimiser moves the atoms and the cell, with the stress corrected for the finite cutoff."}, "notes": ["Its times may leave out other runs that it had begun."], "structure": {"relaxed_in": null, "starting_structure": "a measured one from the Crystallography Open Database", "before_relaxation": {"space_group": "Pbam", "cell": {"a": 8.293, "b": 16.432, "c": 10.987}, "sites": [["K", "4g", 0.2224, 0.1256, 0], ["K", "4h", 0.2329, 0.3881, 0.5], ["Pd", "4e", 0, 0, 0.2515], ["Se", "4g", 0.1464, 0.4106, 0], ["Se", "4h", 0.1729, 0.1763, 0.5], ["Se", "8i", 0.0353, 0.8535, 0.2322], ["Se", "8i", 0.1555, 0.6524, 0.3329], ["Se", "8i", 0.1992, 0.3249, 0.1666], ["Se", "8i", 0.2083, 0.5175, 0.2692]]}}, "notes_on_the_results": {"notes": ["The cell is over our size limit for HSE06 in VASP, which counts its volume, electrons and k-points."]}, "run_times": {"this_calculation": ["The learned potential PET-MAD, first guess at the structure, which DFT may not use (52 atoms): 24 s on 4 vCPUs (AMD EPYC).", "VASP, r²SCAN single point, 3 runs (52 atoms): from 11 min (4 k-points, spin-polarised, light settings) to 21 min (18 k-points) on 16 vCPUs, summing to 47 min.", "The learned potential PET-OMat, finite-difference Hessian to precondition DFT's relaxation, 2 runs (52 atoms): 16 to 17 s each on 4 vCPUs (AMD EPYC).", "VASP, r²SCAN relaxation, 2 runs (52 atoms, 4 k-points, 4 steps): 26 to 30 min each on 16 vCPUs (AMD EPYC).", "Together these used 27 vCPU-hours."]}}